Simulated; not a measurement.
{"formula": "LaS", "space_group": "Fm-3m", "property": "the optical frequencies, with the atoms that move in each", "method": {"name": "lattice dynamics at Γ, starting from the crystal as relaxed in vdW-DF-cx", "program": "VASP 6.6.1", "run_in": "vdW-DF-cx", "as_run": ["VASP calculated the vibrations at Γ from displacements in vdW-DF-cx, for the relaxed crystal."], "in_general": "The harmonic frequencies at the zone centre of the primitive cell are calculated in the ground state's own method and magnetic order, for a metal or an insulator. They leave out the longitudinal shift, anharmonicity and the rest of the zone, so they can't show that a crystal is stable. Against 15 or more crystals' measurements, r²SCAN's and HSE06's highest frequency was typically 2 or 3% off, more if soft. Our DFT code gives the force constants, or VASP the forces on displaced atoms, from which our own scripts take them. The scripts impose the crystal's symmetry and the acoustic sum rule, and find the modes."}, "notes": ["VASP calculated the vibrations at Γ from displacements in vdW-DF-cx, for the relaxed crystal."], "structure": {"cell": {"a": 5.819}, "sites": [["La", "4a", 0, 0, 0], ["S", "4b", 0.5, 0.5, 0.5]], "relaxed_in": "vdW-DF-cx", "starting_structure": "a measured one from the Crystallography Open Database"}, "values": {"lowest_optical_vibration_at_Γ_in_cm⁻¹": 270, "highest_vibration_at_Γ_without_the_longitudinal_shift_in_cm⁻¹": 270}, "notes_on_the_results": {"notes": ["Optical vibrations at Γ in cm⁻¹: 270 (×3). Its kinetic energy is 81% S and 19% La.", "Each element's frequency in cm⁻¹, if one of its atoms moved in every primitive cell, all in step, with the other atoms held, as a root mean square over sites and directions: La 117 and S 243. The root mean square of all the frequencies at Γ, with the three acoustic ones as zero, is 191 cm⁻¹."]}, "run_times": {"this_calculation": ["VASP, vdW-DF-cx forces in one displaced cell for Γ phonons, 2 runs (2 atoms, 16×16×16 k-mesh): 87 to 90 s each on 16 vCPUs (Intel Xeon)."]}}